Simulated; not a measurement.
{"formula": "Cr2Ni9Ge", "space_group": "P4/mmm", "property": "orbital make-up of the electronic states", "method": {"name": "r²SCAN, with Löwdin's projections of the states", "program": "our DFT code", "known_error": "In our tests on 61 crystals, our DFT code and VASP agreed within 0.05 eV on a centre and 1 point on a share nine times in ten, but another choice of orbitals often changes a share by 10 to 60% of itself, and typically moves a centre by 0.1 eV, or by 0.3 for an early metal's d and 0.7 for a metal's p."}, "notes": ["Our DFT code projects the states on free atoms' orbitals, made orthogonal by Löwdin's method, and our own script averages over energy, so counts and shares are approximate.", "A shell's centre is the mean energy of the middle 80% of its filled states, over all its element's atoms, and its marks are the means around their 10% and 90% points. Its count includes its share of the bonds, so a formally empty shell has one too.", "Energies are from the Fermi level, and states are counted down to −12 eV, or −17 for Cr 3d, Ge 4s and Ge 4p. A shell may have gaps between its marks, so its centre is a mean and needn't be a level. Weight in a distant band can pull a mark far out, and the centre too.", "Densities of states are of both spins, and are converged to about 5%, except beside narrow peaks and in dips. Those at the Fermi level are averaged over about 0.1 eV, so beside a steep edge they take in its tail.", "The rest of the states lies in shells that aren't named, such as most elements' outer s, or in no orbital, as between the atoms. Most metals' empty p shells aren't projected on, so their neighbours' counts and shares take in part of that weight.", "The remaining notes are on the crystal's structure and ground state.", "r²SCAN puts the magnetic metals Cr, Fe and Co too low in energy beside many of their compounds, so one that has been made can seem unstable, most of all where that element is among its competing phases.", "r²SCAN can give a metal moments that are too large, or that the real one lacks, and can choose the wrong order."], "structure": {"cell": {"a": 3.53, "c": 10.583}, "sites": [["Cr", "2g", 0, 0, 0.334], ["Ni", "1c", 0.5, 0.5, 0], ["Ni", "2e", 0, 0.5, 0.5], ["Ni", "2h", 0.5, 0.5, 0.3323], ["Ni", "4i", 0, 0.5, 0.1662], ["Ge", "1a", 0, 0, 0]], "relaxed_in": "r²SCAN", "starting_structure": "a calculated one from the Alexandria database"}, "values": {"filled_shells": {"Cr 3d": {"electrons_per_atom": 5.1, "centre_eV": -2.32, "lower_mark_eV": -4.5, "upper_mark_eV": -0.3}, "Ni 3d": {"electrons_per_atom": 8.8, "centre_eV": -2.08, "lower_mark_eV": -3.9, "upper_mark_eV": -0.6}, "Ge 4s": {"electrons_per_atom": 1.5, "centre_eV": -9.92, "lower_mark_eV": -11.8, "upper_mark_eV": -3.7}, "Ge 4p": {"electrons_per_atom": 3.1, "centre_eV": -4.99, "lower_mark_eV": -7.2, "upper_mark_eV": -2.0}}, "states_at_the_fermi_level_per_eV_per_atom": 1.02, "mean_states_per_eV_per_atom_in_ranges_from_the_fermi_level": {"−1.5 to 0 eV": 1.86, "−0.3 to 0 eV": 1.41, "0 to 0.3 eV": 0.77, "0 to 1.5 eV": 0.59}, "shares_at_the_fermi_level_percent": {"Ni 3d": 74, "Cr 3d": 21, "Ge 4p": 1, "the rest": 4}, "states_at_the_fermi_level_per_eV_per_atom_of_its_element": {"Cr 3d": 1.26, "Ni 3d": 1.01, "Ge 4s": 0.025, "Ge 4p": 0.16}}, "ground_state": {"method": "r²SCAN", "program": "our DFT code", "energy_above_hull_meV_per_atom": 22, "magnetic_order": "ferromagnetic"}, "notes_on_the_results": {"notes": ["Within 1.5 eV of the Fermi level the density of states, per eV and atom and averaged over about 0.1 eV, is highest (2.82) at −1.25 eV. Within 1.5 eV of the Fermi level it is lowest (0.41) at +1.15 eV."]}, "run_times": {"this_property": ["Our DFT code, r²SCAN single point with density of states (12 atoms, 400 k-points, 2,527-point k-mesh for the density of states, spin-polarised): 58 s on 16 vCPUs (AMD EPYC)."]}}